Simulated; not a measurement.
{"formula": "MgZrRuSn", "space_group": "F-43m", "property": "band gap under pressure", "method": {"name": "r²SCAN, from cells of slightly less and more volume with the shape and atoms relaxed, at 0 K", "program": "dft", "known_error": "In our tests of r²SCAN on nine mostly stiff crystals without moments, the gap's dE/d ln V was on average 1.0 eV from the measured one and its dE/dP 7 meV per GPa, though a soft crystal's error per GPa can be many times that."}, "notes": ["The slopes leave out spin–orbit coupling, which can change them.", "The remaining notes are on the crystal's structure and ground state.", "In an intermetallic compound, boride, carbide or silicide of a transition metal, the gap in r²SCAN can be too wide as well as too narrow."], "values": {"gap_slope_with_pressure_meV_per_GPa": 18.1, "gap_slope_with_log_volume_eV": -2.49, "least_direct_gap_slope_with_log_volume_eV": -2.49, "hydrostatic_bulk_modulus_GPa": 137}, "structure": {"cell": {"a": 6.58}, "sites": [["Mg", "4a", 0, 0, 0], ["Zr", "4c", 0.25, 0.25, 0.25], ["Ru", "4b", 0.5, 0.5, 0.5], ["Sn", "4d", 0.75, 0.75, 0.75]], "relaxed_in": "r²SCAN", "starting_structure": "a calculated one from the Open Quantum Materials Database"}, "ground_state": {"method": "r²SCAN", "program": "dft", "energy_above_hull_meV_per_atom": 111, "band_gap_eV": 1.06, "band_gap_with_spin_orbit_eV": 1.05, "magnetic_order": "none"}, "notes_on_the_results": {"notes": ["With 2% less and more volume (steps of 0.02 in ln V), and the shape and atoms relaxed, the pressure changes by +2.87 and −2.63 GPa, which is a bulk modulus of 137 GPa.", "The r²SCAN gap changes by +50 meV when squeezed and by −50 meV when stretched, so dE/d ln V is −2.49 eV and dE/dP is 18.1 meV per GPa.", "The gap stays direct, so the least direct gap has nearly the same slope."]}, "run_times": {"this_property": ["r²SCAN relaxation in a fixed cell, 3 runs (4 atoms, 8×8×8 k-mesh, 1 step): 6 to 8 s each on 4 vCPUs (AMD EPYC), summing to 21 s.", "r²SCAN single point with band energies, 3 runs (4 atoms, 5×5×5 k-mesh): from 5 s to 6 s (both of those: bands at 32 k-points) on 4 vCPUs (AMD EPYC), summing to 16 s.", "Together these used 2.5 vCPU-minutes."]}}